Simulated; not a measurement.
{"formula": "La5Ir2AuIn2", "space_group": "P4/mbm", "property": "Mössbauer parameters", "of": {"nucleus": "197Au"}, "method": {"name": "r²SCAN", "program": "dft", "known_error": "Those of linear gold(I) were 11 to 38% too small, and those of square-planar gold(III) up to 1.9 mm/s off, most of all where the measured one is near zero."}, "notes": ["Spin–orbit coupling is left out, which can move the gradients at and beside Ir, Au and In. In our tests it moved some heavy elements' by next to nothing, and Bi's in Bi₂Se₃ by over half.", "The line was fitted to shifts from −1.47 to +2.45 mm/s, so one outside that range may be further off."], "caution": "Some of these results are doubtful; see the notes after them.", "values": {"sites": {"Au": {"isomer_shift_mm_per_s": null, "quadrupole_splitting_mm_per_s": 0.03}}}, "structure": {"cell": {"a": 12.187, "c": 3.831}, "sites": [["La", "2c", 0, 0.5, 0.5], ["La", "8j", 0.0686, 0.2051, 0.5], ["Ir", "4g", 0.3594, 0.8594, 0], ["Au", "2a", 0, 0, 0], ["In", "4g", 0.183, 0.683, 0]], "relaxed_in": "r²SCAN", "starting_structure": "a calculated one from the Alexandria database"}, "ground_state": {"method": "r²SCAN", "program": "dft", "energy_above_hull_meV_per_atom": 59, "magnetic_order": "none"}, "notes_on_the_results": {"notes": ["The parameters are for atoms at rest. Velocities are for the γ ray of 77.3 keV. The splitting has the sign of eQVzz, for the ground level's tabulated quadrupole moment Q of +547 mb (Stone, IAEA, INDC(NDS)-0833, 2021).", "At Au the isomer shift comes out as +7.50 mm/s.", "At Au, a coarser mesh of k-points changes the quadrupole splitting by 0.03 mm/s.", "So its gradient, in 10²¹ V/m², isn't given as a value: Vzz = +0.31 along c and η = 0.", "By Löwdin's projections in the DFT code, Au's d orbitals hold 9.61 electrons, and dxy + dx²−y² − (dxz + dyz)/2 − dz² is 0.00, with z along the axis of Vzz. These counts move charge from anions to cations, so they compare only between sites with like neighbours, and to about 0.03 electron. A positive imbalance makes Vzz more positive, but uneven p orbitals, which aren't counted, often outweigh it.", "The isomer shift is against a source in Pt, from the density at the nucleus by a straight line that is fitted to the measured shifts of 12 sites. It misses those by nearly a fifth of their range, so the shift isn't given as a value."]}, "run_times": {"this_property": ["r²SCAN single point with electric field gradients (20 atoms, 324 k-points): 4.0 min on 4 vCPUs (Intel Xeon).", "r²SCAN single point with electric field gradients on a coarser k-mesh as a check (20 atoms, 144 k-points): 83 s on 4 vCPUs (Intel Xeon).", "r²SCAN single point (20 atoms, 144 k-points): 65 s on 16 vCPUs (Intel Xeon).", "Together these used 39 vCPU-minutes."]}}